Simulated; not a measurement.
{"formula": "CaCoRuP2", "space_group": "I-4m2", "property": "orbital make-up of the electronic states", "method": {"name": "r²SCAN, with Löwdin's projections of the states", "program": "our DFT code", "known_error": "In our tests on 61 crystals, our DFT code and VASP agreed within 0.05 eV on a centre and 1 point on a share nine times in ten, but another choice of orbitals often changes a share by 10 to 60% of itself, and typically moves a centre by 0.1 eV, or by 0.3 for an early metal's d and 0.7 for a metal's p."}, "notes": ["Our DFT code projects the states on free atoms' orbitals, made orthogonal by Löwdin's method, and our own script averages over energy, so counts and shares are approximate.", "A shell's centre is the mean energy of the middle 80% of its filled states, over all its element's atoms, and its marks are the means around their 10% and 90% points. Its count includes its share of the bonds, so a formally empty shell has one too.", "Energies are from the Fermi level, and states are counted down to −12 eV, or −17 for P 3p. A shell may have gaps between its marks, so its centre is a mean and needn't be a level. Weight in a distant band can pull a mark far out, and the centre too.", "Densities of states are of both spins, and are converged to about 5%, except beside narrow peaks and in dips. Those at the Fermi level are averaged over about 0.1 eV, so beside a steep edge they take in its tail.", "The rest of the states lies in shells that aren't named, such as most elements' outer s, or in no orbital, as between the atoms. Most metals' empty p shells aren't projected on, so their neighbours' counts and shares take in part of that weight.", "The empty d shell of Ca is projected on for the shares, and not for the counts.", "The d shell of Ca is wide enough to take in part of the neighbours' states, so its weight at the Fermi level can be too high.", "The remaining notes are on the crystal's structure and ground state.", "r²SCAN puts the magnetic metals Cr, Fe and Co too low in energy beside many of their compounds, so one that has been made can seem unstable, most of all where that element is among its competing phases."], "values": {"filled_shells": {"Co 3d": {"electrons_per_atom": 8.0, "centre_eV": -2.18, "lower_mark_eV": -4.6, "upper_mark_eV": -1.0}, "Ru 4d": {"electrons_per_atom": 7.5, "centre_eV": -3.6, "lower_mark_eV": -6.3, "upper_mark_eV": -1.2}, "P 3p": {"electrons_per_atom": 3.8, "centre_eV": -4.78, "lower_mark_eV": -6.5, "upper_mark_eV": -1.8}}, "states_at_the_fermi_level_per_eV_per_atom": 0.37, "mean_states_per_eV_per_atom_in_ranges_from_the_fermi_level": {"−1.5 to 0 eV": 0.63, "−0.3 to 0 eV": 0.35, "0 to 0.3 eV": 0.37, "0 to 1.5 eV": 0.6}, "shares_at_the_fermi_level_percent": {"P 3p": 25, "Co 3d": 23, "Ru 4d": 20, "Ca 3d": 16, "the rest": 15}, "states_at_the_fermi_level_per_eV_per_atom_of_its_element": {"Ca 3d": 0.31, "Co 3d": 0.44, "Ru 4d": 0.37, "P 3p": 0.24}}, "structure": {"cell": {"a": 3.828, "c": 10.902}, "sites": [["Ca", "2a", 0, 0, 0], ["Co", "2c", 0, 0.5, 0.25], ["Ru", "2d", 0, 0.5, 0.75], ["P", "4e", 0, 0, 0.36]], "relaxed_in": "r²SCAN", "starting_structure": "a calculated one from the Open Quantum Materials Database"}, "ground_state": {"method": "r²SCAN", "program": "our DFT code", "energy_above_hull_meV_per_atom": 39, "magnetic_order": "none"}, "notes_on_the_results": {"notes": ["Within 1.5 eV of the Fermi level the density of states, per eV and atom and averaged over about 0.1 eV, is highest (1.44) at −1.30 eV. It stays above half of that from −2.23 to −1.07 eV, which reaches beyond those 1.5 eV. Within 1.5 eV of the Fermi level it is lowest (0.32) at −0.35 eV."]}, "run_times": {"this_property": ["Our DFT code, r²SCAN single point with density of states, 2 runs (5 atoms, 10×10×10 k-mesh, 18×18×18 k-mesh for the density of states): 49 to 54 s each on 4 vCPUs (AMD EPYC).", "Of these, the runs added for the analysis of the shells (methods run: r²SCAN) used 3.3 vCPU-minutes.", "Of these, the runs added for the analysis of the Fermi level (methods run: r²SCAN) used 3.6 vCPU-minutes.", "A calculation may also rest on runs that weren't added for it."]}}